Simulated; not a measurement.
{"formula": "C13H11N7O3", "space_group": "P2/c", "property": "orbital make-up of the electronic states", "method": {"name": "r²SCAN+rVV10, with Löwdin's projections of the states", "program": "our DFT code", "known_error": "In our tests on 61 crystals, our DFT code and VASP agreed within 0.05 eV on a centre and 1 point on a share nine times in ten, but another choice of orbitals often changes a share by 10 to 60% of itself, and typically moves a centre by 0.1 eV, or by 0.3 for an early metal's d and 0.7 for a metal's p."}, "notes": ["Our DFT code projects the states on free atoms' orbitals, made orthogonal by Löwdin's method, and our own script averages over energy, so counts and shares are approximate.", "A shell's centre is the mean energy of the middle 80% of its filled states, over all its element's atoms, and its marks are the means around their 10% and 90% points. Its count includes its share of the bonds, so a formally empty shell has one too.", "Energies are from the valence-band top, and states are counted down to −12 eV. A shell may have gaps between its marks, so its centre is a mean and needn't be a level. Weight in a distant band can pull a mark far out, and the centre too.", "The shares of the highest filled and the lowest empty state are means over any states that are degenerate with them. Those within 0.3 eV can differ, since a flatter band nearby can outweigh that state.", "The rest of the states lies in shells that aren't named, such as most elements' outer s, or in no orbital, as between the atoms."], "caution": "Some of these results are doubtful; see the notes after them.", "values": {"filled_shells": {"C 2p": {"electrons_per_atom": 2.5, "centre_eV": -5.13, "lower_mark_eV": -9.8, "upper_mark_eV": -1.0}, "H 1s": {"electrons_per_atom": 0.6, "centre_eV": -6.16, "lower_mark_eV": -10.2, "upper_mark_eV": -2.9}, "O 2p": {"electrons_per_atom": 4.7, "centre_eV": -2.87, "lower_mark_eV": -6.3, "upper_mark_eV": -0.6}, "N 2p": {"electrons_per_atom": 3.6, "centre_eV": -4.83, "lower_mark_eV": -10.6, "upper_mark_eV": -0.7}}, "shares_within_0.3_eV_of_the_valence_band_top_percent": {"N 2p": 68, "C 2p": 11, "H 1s": 2, "the rest": 19}, "shares_within_0.3_eV_of_the_conduction_band_bottom_percent": {"N 2p": 62, "C 2p": 35, "the rest": 2}, "shares_of_the_highest_filled_state_percent": {"N 2p": 68, "C 2p": 11, "H 1s": 1, "O 2p": 1, "the rest": 19}, "shares_of_the_lowest_empty_state_percent": {"N 2p": 59, "C 2p": 39, "the rest": 2}}, "structure": {"cell": {"a": 4.511, "b": 6.756, "c": 22.581, "beta": 104.15}, "sites": [["C", "2e", 0, 0.2607, 0.25], ["C", "4g", 0.1426, 0.4276, 0.7108], ["C", "4g", 0.2004, 0.123, 0.4528], ["C", "4g", 0.2668, 0.0199, 0.9134], ["C", "4g", 0.2999, 0.3167, 0.449], ["C", "4g", 0.4349, 0.0374, 0.3725], ["C", "4g", 0.4662, 0.3599, 0.4065], ["H", "2e", 0, 0.8182, 0.25], ["H", "4g", 0.1857, 0.1703, 0.9143], ["H", "4g", 0.2442, 0.4299, 0.4785], ["H", "4g", 0.2522, 0.2966, 0.1839], ["H", "4g", 0.4515, 0.5084, 0.0988], ["H", "4g", 0.4965, 0.0687, 0.8416], ["O", "2e", 0, 0.08, 0.25], ["O", "4g", 0.2644, 0.3384, 0.6761], ["N", "2e", 0, 0.6667, 0.25], ["N", "4g", 0.0354, 0.0888, 0.4976], ["N", "4g", 0.1394, 0.3692, 0.2132], ["N", "4g", 0.4667, 0.2232, 0.131]], "relaxed_in": "r²SCAN+rVV10", "starting_structure": "a measured one from the Crystallography Open Database"}, "ground_state": {"method": "r²SCAN+rVV10", "program": "our DFT code", "energy_above_hull_meV_per_atom": 212, "magnetic_order": "none"}, "notes_on_the_results": {"notes": ["What a shell has below the lowest energy that is counted, as in the 2s bands of N, O and F, is left out, so its count can be short. That limit may run through a band here, so the marks and centres of H 1s and N 2p may depend on it.", "The remaining notes are on the crystal's structure and ground state.", "Its volume ends 8% smaller than in the measured structure from which it began. The calculation leaves out thermal and zero-point expansion.", "In our tests on crystals of molecules, so narrow a gap in r²SCAN+rVV10 was typically 25 to 40% narrower than HSE06's, which may itself be too narrow."]}, "run_times": {"this_property": ["Our DFT code, r²SCAN+rVV10 single point with density of states (68 atoms, 72 k-points, 288-point k-mesh for the density of states): 3.4 min on 16 vCPUs (Intel Xeon)."]}}